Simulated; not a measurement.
{"formula": "Li2CuAl2", "space_group": "R-3m", "property": "electric field gradients and quadrupole couplings", "method": {"name": "r²SCAN", "program": "dft", "known_error": "In our tests on 74 crystals, 83 quadrupole couplings of various elements lay typically 10% from the measured ones, and within 25% four times in five, though small ones can be far off."}, "notes": ["The gradients are for atoms at rest. Vzz is the tensor's principal value of largest size. A coupling is the size of eQVzz/h, for the isotope's tabulated quadrupole moment Q (Stone, IAEA, INDC(NDS)-0833, 2021)."], "caution": "Some of these results are doubtful; see the notes after them.", "values": {"sites": {"Li": {"Vzz_1e21_V_per_m2": -0.08, "asymmetry": 0.0, "isotope": "7Li", "quadrupole_coupling_size_MHz": 0.078, "highest_NQR_line_MHz": 0.039}, "Cu": {"Vzz_1e21_V_per_m2": -0.29, "asymmetry": 0.0, "Vzz_axis": "along c (towards a neighbouring Li)", "isotope": "63Cu", "quadrupole_coupling_size_MHz": 1.54, "highest_NQR_line_MHz": 0.772}, "Al": {"Vzz_1e21_V_per_m2": 1.28, "asymmetry": 0.0, "isotope": "27Al", "quadrupole_coupling_size_MHz": 4.55, "highest_NQR_line_MHz": 1.36}}}, "structure": {"cell": {"a": 4.202, "c": 13.436}, "sites": [["Li", "6c", 0, 0, 0.1917], ["Cu", "3a", 0, 0, 0], ["Al", "6c", 0, 0, 0.3905]], "relaxed_in": "r²SCAN", "starting_structure": "a calculated one from the Alexandria database"}, "ground_state": {"method": "r²SCAN", "program": "dft", "energy_above_hull_meV_per_atom": 0, "magnetic_order": "none"}, "notes_on_the_results": {"notes": ["By Löwdin's projections, Cu's d orbitals hold 9.72 electrons, and dxy + dx²−y² − (dxz + dyz)/2 − dz² is −0.05, with z along the axis of Vzz. These counts move charge from anions to cations, so they compare only between sites with like neighbours, and to about 0.03 electron. A positive imbalance makes Vzz more positive, but uneven p orbitals, which aren't counted, often outweigh it.", "At Li and Al, a coarser mesh of k-points may change the gradient by up to a quarter, or by 0.04 × 10²¹ V/m² where it is small."]}, "run_times": {"this_property": ["r²SCAN single point with electric field gradients (5 atoms, 6,400 k-points): 9 s on 16 vCPUs (Intel Xeon).", "r²SCAN single point with electric field gradients (5 atoms, 2,700 k-points): 6 s on 4 vCPUs (AMD EPYC).", "r²SCAN single point (5 atoms, 1,600 k-points): 11 s on 4 vCPUs (Intel Xeon).", "Together these used 3.5 vCPU-minutes."]}}